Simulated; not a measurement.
{"formula": "Na5LiFe2(CO3)2(PO4)2", "space_group": "Pm", "property": "Bader charges", "method": {"name": "r²SCAN+U (U = 2.5 eV on Fe), with Bader's analysis of the density", "program": "our DFT code", "known_error": "In our tests on over 100 crystals, our DFT code's and VASP's mean charges of an element differed by 0.01 e in the median, and by about 0.3 e at most, in perchlorates, where our DFT code's match a calculation with all the electrons."}, "notes": ["Sites are numbered by element in the order of the structure's list, and are given only where an element's atoms differ by 0.05 e or more.", "A Bader charge is not an oxidation state: in a salt it's usually smaller, and in an alloy it also counts how the atoms share the space.", "Our own script averages the atoms' charges, and gives any maximum of the density on a bond between two like atoms of a non-metal or metalloid to those atoms.", "The remaining notes are on the crystal's structure and ground state.", "In our tests on oxides, the gap in r²SCAN with a U missed measured ones by 0.5 eV on average, and was about as often too wide as too narrow.", "r²SCAN+U can choose the wrong magnetic order, or give one to a crystal that really has none."], "structure": {"cell": {"a": 5.025, "b": 6.747, "c": 8.83, "beta": 91.16}, "sites": [["Na", "1a", 0, 0, 0], ["Na", "2c", 0.0197, 0.2522, 0.6585], ["Na", "2c", 0.5145, 0.2499, 0.1745], ["Li", "1b", 0.5324, 0.5, 0.8064], ["Fe", "1a", 0.5381, 0, 0.5606], ["Fe", "1b", 0.9928, 0.5, 0.2776], ["C", "1a", 0.4983, 0, 0.8546], ["C", "1b", 0.0432, 0.5, 0.9649], ["P", "1a", 0.059, 0, 0.3288], ["P", "1b", 0.4758, 0.5, 0.5092], ["O", "1a", 0.2878, 0, 0.7689], ["O", "1a", 0.3678, 0, 0.3516], ["O", "1a", 0.4812, 0, -0.001], ["O", "1a", 0.7264, 0, 0.7905], ["O", "1a", 0.9355, 0, 0.4859], ["O", "1b", 0.1429, 0.5, 0.8324], ["O", "1b", 0.1692, 0.5, 0.4858], ["O", "1b", 0.2039, 0.5, 0.082], ["O", "1b", 0.6026, 0.5, 0.3518], ["O", "1b", 0.7901, 0.5, 0.9841], ["O", "2c", 0.5575, 0.319, 0.6062], ["O", "2c", 0.9778, 0.1833, 0.2342]], "relaxed_in": "r²SCAN+U (U = 2.5 eV on Fe)", "starting_structure": "a calculated one from the Materials Project"}, "values": {"mean_charges_e": {"Na": 0.89, "Li": 0.91, "Fe": 1.5, "C": 2.35, "P": 3.86, "O": -1.49}, "charges_of_unlike_sites_e": {"O1": -1.35, "O2": -1.57, "O3": -1.37, "O4": -1.34, "O5": -1.58, "O6": -1.38, "O7": -1.57, "O8": -1.33, "O9": -1.58, "O10": -1.36, "O11": -1.6, "O12": -1.59}, "mean_basin_volumes_Å3": {"Na": 8.3, "Li": 3.6, "Fe": 10.3, "C": 3.5, "P": 2.8, "O": 15.8}}, "ground_state": {"method": "r²SCAN+U", "program": "our DFT code", "energy_above_hull_meV_per_atom": 11, "magnetic_order": "antiferromagnetic"}, "run_times": {"this_property": ["Our DFT code, r²SCAN+U single point with Bader charges (52 atoms, 72 k-points, spin-polarised): 3.4 min on 16 vCPUs (Intel Xeon)."]}}